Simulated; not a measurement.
{"formula": "CoP2", "space_group": "P2_1/c", "property": "relaxed structure and ground state", "method": {"name": "OFR2", "program": "VASP 6.6.1", "in_general": "The crystal is relaxed with density functional theory in VASP, a plane-wave PAW code, using OFR2, a meta-GGA functional that takes the density's Laplacian in place of the orbitals' kinetic energy, with spin. DFT starts from a learned potential's guess (PET-MAD or PET-OMat) where that lies near the starting structure, and from the starting structure too where the guess goes far. A few collinear magnetic orders are tried wherever a moment survives, and the relaxation keeps the starting symmetry unless such an order lowers it. All this is at 0 K, for perfectly ordered crystals, without zero-point energy, spin–orbit coupling, a Hubbard U or long-range dispersion forces. VASP gives the energies, forces and stresses, and our own optimiser moves the atoms and the cell, with the stress corrected for the finite cutoff. In our tests 14 of 17 magnets with up to four atoms gave a result, for 4 to 38 core-hours each, and most larger ones hadn't after three hours on 16 CPUs. Its stress missed its energy's slope by enough to move the volumes of elemental H, Mn and Fe by 4 to 5%, and its forces on Zr were noisy by up to 0.08 eV/Å. Two elements that it doesn't take here converged in it to energies that seem too low by over 0.1 eV per atom, and a compound could do the same.", "caveats": ["In our tests this functional took one or more elements, which it isn't run on, to energies that seem too low by over 0.1 eV per atom. A compound could do the same."]}, "structure": {"cell": {"a": 5.513, "b": 5.515, "c": 5.583, "beta": 114.29}, "sites": [["Co", "4e", 0.2277, 0.0016, 0.2117], ["P", "4e", 0.1605, 0.1286, 0.8186], ["P", "4e", 0.3429, 0.6271, 0.1318]], "relaxed_in": "OFR2", "starting_structure": "a measured one from the Crystallography Open Database", "before_relaxation": {"space_group": "P2_1/c", "cell": {"a": 5.551, "b": 5.549, "c": 5.614, "beta": 114.71}, "sites": [["Co", "4e", 0.2292, 0.0012, 0.2141], ["P", "4e", 0.1617, 0.1279, 0.818], ["P", "4e", 0.341, 0.6267, 0.1352]]}}, "values": {"volume_Å3_per_atom": 12.89, "density_g_per_cm3": 5.19, "formation_energy_eV_per_atom": -0.596, "band_gap_eV": 0.55, "least_direct_gap_eV": 0.56, "magnetic_order": "none"}, "measured": ["Measured at an unlisted temperature: a = 5.551 Å, b = 5.549 Å, c = 5.614 Å and β = 114.71° (Jeitschko et al., Journal of Solid State Chemistry 52, 320, 1984; COD 1536136). The relaxed volume is 1.5% smaller. In the measured cell, the relaxed fractional coordinates put every atom within 0.03 Å of its measured place."], "notes_on_the_results": {"notes": ["Relaxed CoP₂: space group P2_1/c, 12 atoms in the primitive cell, 12.89 Å³ per atom, 5.19 g/cm³", "Neighbours: Co has 6 P at 2.19 to 2.28 Å and 1 Co at 2.65 Å [CoP₆ octahedron, angles 80 to 106°]. P1 has 3 Co (1 at 2.19 and 2 at 2.20 Å) and 1 P at 2.23 Å. P2 has 1 P at 2.23 Å and 3 Co (1 at 2.26, 1 at 2.27 and 1 at 2.28 Å).", "Formation energy: −0.596 eV per atom, from ferromagnetic hcp Co (space group P6_3/mmc) and black P (space group Cmce; measured enthalpies usually start from red P or else from white P, which lies higher).", "Magnetism: no moments survive from a start with parallel spins.", "Band gap (OFR2): 0.55 eV, indirect, from the zone-boundary point k = (0.5, 0, 0) to a point near k = (0.03, 0, 0.22). The least direct gap is 0.56 eV, at the zone-boundary point k = (0.5, 0, 0). Here k is in the reciprocal axes of the conventional cell."]}, "run_times": {"this_calculation": ["The learned potential PET-OMat, first guess at the structure, which DFT may not use (12 atoms): 7 s on 4 vCPUs (Intel Xeon).", "VASP, OFR2 single point (12 atoms, 36 k-points, spin-polarised, light settings): 3.2 min on 4 vCPUs (AMD EPYC).", "VASP, OFR2 single point (12 atoms, 128 k-points): 2.1 min on 16 vCPUs (AMD EPYC).", "The learned potential PET-OMat, finite-difference Hessian to precondition DFT's relaxation (12 atoms): 12 s on 4 vCPUs (Intel Xeon).", "VASP, OFR2 relaxation (12 atoms, 72 k-points, 4 steps): 16 min on 16 vCPUs (AMD EPYC).", "VASP, OFR2 single point with band energies (12 atoms, 128 k-points, bands at 310 k-points): 7.0 min on 16 vCPUs (AMD EPYC).", "Together these used 6.8 vCPU-hours."]}}